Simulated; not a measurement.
{"formula": "Zr3TaC2N2", "space_group": "R-3m", "property": "optical response and colour of a metal", "method": {"name": "r²SCAN", "program": "dft", "known_error": "In our tests on 21 metals, its reflectance near 633 nm missed the measured one by 4 percentage points in the median, but by 19 to 28 in copper, TiN and AuAl₂, and in an earlier test by 38 in VN."}, "notes": ["The spectrum is that of independent particles, without local fields or spin–orbit coupling. The free electrons' damping isn't calculated, but taken as 0.1 eV. The transitions between bands are smeared by 0.1 eV, and their lifetimes, which would smooth peaks and dips, are left out.", "A reflectance is a flat surface's at normal incidence, and the colour is that of its mirror reflection in daylight. They and ε are means over polarisations. The film is free-standing and has that mean ε, and the sunlight is AM1.5G. The sphere is far smaller than the wavelength, and a value for a range is a mean over photon energy. The dip is the lowest clear local minimum from 390 to 750 nm, and its place is only rough.", "The lowest plasmon is taken as the first energy at which ε₁ rises through zero with an ε₂ under 2, or under 5 if that zero is sharp. The strongest peak of energy loss can lie far higher. Over 8 eV ε₁ often grazes zero, so the plasmon can be many eV wide, and another zero could have counted. Its energy hasn't been tested against measurement."], "values": {"unscreened_plasma_energy_of_free_electrons_eV": 6.7, "least_unscreened_plasma_energy_over_polarisations_eV": 6.42, "polarisation_of_plasmon_and_onset": "none, as they are those of the mean ε", "lowest_plasmon_eV": 16.71, "interband_onset_eV": null, "reflectance_percent": {"450 nm": 15, "550 nm": 55, "633 nm": 78, "650 nm": 81}, "permittivity_at_633_nm": {"ε1": -7.1, "ε2": 2.9}, "dip_in_reflectance": {"wavelength_nm": 450, "reflectance_percent": 15}, "interband_ε2": {"0.5 eV": 79, "0.75 eV": 26, "1 eV": 10, "1.25 eV": 5.0, "1.5 eV": 2.8, "2 eV": 2.3, "3 eV": 3.0, "5 eV": 9.9}, "plasmonic_quality_−ε1/ε2_at_633_nm": 2.4, "colour_CIELAB": {"L*": 79, "a*": 11, "b*": 53, "C*": 54}, "sunlight_absorbed_by_an_opaque_piece_percent": 29, "daylight_through_a_10_nm_film_percent": 73, "width_of_hyperbolic_range_eV": 0.0, "absorption_of_a_small_sphere_in_water_um2_per_um3": {"400 to 700 nm": 38, "700 to 1350 nm": 2.2}, "mean_interband_ε2_from_800_to_2500_nm": 19}, "structure": {"cell": {"a": 3.241, "c": 31.767}, "sites": [["Zr", "3a", 0, 0, 0], ["Zr", "6c", 0, 0, 0.2482], ["Ta", "3b", 0, 0, 0.5], ["C", "6c", 0, 0, 0.1271], ["N", "6c", 0, 0, 0.3746]], "relaxed_in": "r²SCAN", "starting_structure": "a calculated one, made by putting other elements into a structure from the Materials Project or the Crystallography Open Database and relaxing it with the learned potential PET-OMat"}, "ground_state": {"method": "r²SCAN", "program": "dft", "energy_above_hull_meV_per_atom": 0, "magnetic_order": "none"}, "notes_on_the_results": {"notes": ["The free electrons' plasma energy is 6.70 eV (6.8 across c and 6.4 along c). The mean ε₁ first rises through zero at 2.50 eV, but with an ε₂ of 2.6 that is too damped to count as a plasmon. With such a loss a zero counts only if its width is under a fifth of its energy, and this one's width is 0.55 eV. The lowest zero that is sharp, or has little loss, is the plasmon at 16.71 eV.", "Up to 8 eV, the mean ε₂ of the transitions between bands has a local peak of 11 at 5.6 eV. It is already over 1 at 0.3 eV, the lowest energy that is looked at, so no onset is given. A clear window, in which it stays under 1 just above the plasmon, is looked for only where the plasmon lies under 5 eV.", "Between 0.5 and 5 eV, a small sphere of it in water absorbs with its most prominent peak at 2.21 eV, where its cross-section for each volume is 96 μm² per μm³ and ε is −3.5 + 2.3i for the polarisation that absorbs most. The sphere's plasmon needs ε₁ near −3.5 and a small ε₂."]}, "run_times": {"this_property": ["r²SCAN single point with independent-particle optics (8 atoms, 675 k-points, 52 empty bands): 11 min on 4 vCPUs (AMD EPYC)."]}}